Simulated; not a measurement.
{"formula": "Cu2ZnSnS4", "space_group": "I-4", "property": "point defect", "of": {"defect": "V on Sn's site"}, "method": {"name": "HSE06 supercell at one k-point, with the atoms held where r²SCAN left them after a search in PBEsol, and corrected for its size", "program": "VASP 6.6.1, with our DFT code for the band gap and the permittivities, and pydefect 0.10.1 for the correction", "known_error": "Twelve levels of V to Ni in five semiconductors, none an oxide or halide, lay 0.2 eV too near the valence band on average and up to 0.75."}, "notes": ["Charges from +1 to −1 were calculated, in a supercell of 48 atoms whose images lie 10.1 Å apart. There, at one mean-value k-point, away from Γ, VASP relaxed 13 defect structures with PBEsol, and then, with r²SCAN, the best at each charge that the defect held. A relaxation stops, often at its first step in the second functional, once it is predicted to gain under 4 meV more in the first or 8 meV in the second, and that gain is counted. One that runs out of steps may have up to 50 meV left. The size correction (after Kumagai and Oba) uses a static permittivity of 10.8 to 11.3 by axis, from our DFT code's perturbation theory with r²SCAN. That functional gives this crystal a direct gap of only 0.48 eV, so the permittivity is a rough one, from a coarse k-mesh that avoids the points of high symmetry.", "VASP then ran HSE06 on three of the defect's structures and on the perfect cell, with the atoms held. Those are the states that were stable in r²SCAN or might become so, and the hybrid hasn't tested any other charge. The valence-band top is the perfect cell's highest level, moved by r²SCAN's step from its k-point to the true top, and the gap of 1.3 eV is HSE06's by our DFT code. These values leave out spin–orbit coupling, which hardly changes the ground state's gap.", "Where V has a partly filled d or f shell, its levels are less sure, since its structures and spins are r²SCAN's, and a hybrid too can misplace such a shell.", "Only the nearest neighbours are listed, so longer bonds may be left out.", "The remaining notes are on the crystal's structure and ground state.", "r²SCAN puts Cu's and Ag's filled d levels too high, so such a compound's gap is typically 0.6 to 1.1 eV too narrow, and can close."], "structure": {"cell": {"a": 5.414, "c": 10.823}, "sites": [["Cu", "2a", 0, 0, 0], ["Cu", "2c", 0, 0.5, 0.25], ["Zn", "2b", 0, 0, 0.5], ["Sn", "2d", 0, 0.5, 0.75], ["S", "8g", 0.2422, 0.2642, 0.3791]], "relaxed_in": "r²SCAN", "starting_structure": "a measured one from the Crystallography Open Database"}, "values": {"host_band_gap_eV": 1.31, "stable_charges": [0, -1], "transition_levels": [{"charges": "0/-1", "above_valence_band_eV": 0.32, "below_conduction_band_eV": 0.98}]}, "ground_state": {"method": "r²SCAN", "program": "our DFT code", "energy_above_hull_meV_per_atom": 2, "magnetic_order": "none"}, "notes_on_the_results": {"notes": ["As the Fermi level rises through the gap, the defect's charge goes from 0 to −1. (0/−1) lies 0.32 eV above the valence-band top and 0.98 eV below the conduction-band bottom. No positive state was found to be stable in the gap (though the crossing (+1/0) lies only 0.24 eV inside the valence band).", "Counting from the valence-band top, the study from r²SCAN's energies, in the same gap, has (+1/0) at 0.45 eV; (0/−1) at 0.81 eV.", "At a charge of 0, with one unpaired electron and 77% of the atoms' spin on one V, it has 4 S at 2.29 Å, where Sn had 4 S at 2.44 Å. At a charge of −1, with two unpaired electrons and 92% of the atoms' spin on one V, it has 4 S at 2.33 Å, where Sn had 4 S at 2.44 Å."]}, "run_times": {"this_property": ["Our DFT code, HSE06 single point with band energies (8 atoms, 5×5×5 k-mesh, bands at 1 k-point): 61 s on 16 vCPUs (AMD EPYC).", "Our DFT code, r²SCAN single point with band energies (8 atoms, 128 k-points, bands at 4 k-points): 10 s on 4 vCPUs (AMD EPYC).", "Our DFT code, r²SCAN DFPT permittivity and Born charges with their ground state (8 atoms, 4×4×4 k-mesh): 4.4 min on 4 vCPUs (AMD EPYC).", "Our DFT code, r²SCAN DFPT Γ-point phonons with their ground state (8 atoms, 4×4×4 k-mesh): 4.3 min on 16 vCPUs (AMD EPYC).", "pydefect, finite-size charge corrections, 13 runs: 1 to 4 s each on 4 vCPUs, summing to 36 s.", "Its runs, timed or not, include those on the perfect crystal, and the semilocal search for the defect's structures."]}}